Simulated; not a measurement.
{"formula": "GeO2N", "space_group": "P2/m", "property": "relaxed structure and formation energy", "method": {"name": "r²SCAN+rVV10", "program": "dft", "known_error": "On layered crystals in our tests, it missed measured formation enthalpies by 0.08 eV per atom and volumes by 1.9% on average. Its competing phases and elements may have used any of our builds. Put on one zero, their energies agreed within 0.13 meV per atom in nine of ten, but about one magnetic run in fifty ended in another state."}, "notes": ["The hull is built from a list of measured and predicted phases of these elements, in the same method. Most of those were relaxed by a learned potential and then loosely by DFT, which in a few left the potential's cell as it was.", "A label such as O1 counts that element's sites, in the structure's order.", "The formation energy is relative to diamond Ge, O₂ molecules and N₂ molecules.", "Our list of phases has no other structure of this formula, so none was compared.", "The gap in r²SCAN+rVV10 is typically 20 to 30% too narrow, by our tests."], "structure": {"cell": {"a": 3.751, "b": 3.029, "c": 9.161, "beta": 98.62}, "sites": [["Ge", "2m", 0.2032, 0, 0.3742], ["O", "2m", 0.2785, 0, 0.5777], ["O", "2n", 0.1691, 0.5, 0.2759], ["N", "2m", 0.4247, 0, 0.9441]], "relaxed_in": "r²SCAN+rVV10", "before_relaxation": {"source": "a calculated one from the Alexandria database", "space_group": "P-1", "cell": {"a": 3.057, "b": 3.833, "c": 10.394, "alpha": 80.73, "beta": 89.36, "gamma": 90}, "sites": [["Ge", "2i", 0.0053, 0.2994, 0.3875], ["O", "2i", 0.004, 0.7802, 0.431], ["O", "2i", 0.4913, 0.6621, 0.7016], ["N", "2i", 0.003, 0.9517, 0.0534]]}}, "values": {"formation_energy_eV_per_atom": -1.289, "energy_above_hull_meV_per_atom": 150, "cohesive_energy_eV_per_atom": 4.93, "band_gap_eV": 3.94, "gap_is_direct": true, "least_direct_gap_eV": 3.94, "density_g_per_cm3": 3.83, "volume_Å3_per_atom": 12.86, "magnetic_order": "none", "dimensions_of_bonding": 2, "is_polar": false, "nearest_neighbours_Å": {"N–N": 1.09, "Ge–O": 1.76}, "neighbours": {"Ge": "5 O at 1.76 to 1.93 Å [distorted GeO₅ trigonal bipyramid]", "O1": "3 Ge (1 at 1.84, 1 at 1.92 and 1 at 1.93 Å)", "O2": "2 Ge at 1.76 Å (119° apart)", "N": "1 N at 1.09 Å"}, "shortest_distances_of_other_pairs_Å": {"Ge–Ge": 2.95}, "lowest_mixture_of_other_formulas": [{"formula": "GeO2", "space_group": "P4_2/mnm", "share_of_atoms": 0.75, "formation_energy_eV_per_atom": -1.903, "structure_is_from": "the Materials Project"}, {"formula": "N2", "space_group": "P4_2/mnm", "share_of_atoms": 0.25, "formation_energy_eV_per_atom": -0.047, "structure_is_from": "the Materials Project"}], "energy_above_that_mixture_meV_per_atom": 150}, "notes_on_the_results": {"notes": ["DFT reaches this structure both by itself and after a learned potential has taken the relaxation's first steps. No distortion of lower symmetry was looked for, except any that an order of spins or orbitals brings, so the crystal may be unstable against one.", "The crystal's relaxation began in space group P-1 with 8 atoms in the primitive cell, and ended within 0.03 Å of the higher symmetry of space group P2/m.", "Through its 5 O, Ge shares edges with 2 Ge, and corners with 4 Ge (Ge–O–Ge 119 to 154°). That count leaves out N.", "The strongest bonds, judged by their lengths, form layers and separate N₂ groups, and the shortest contact between those is N–N at 3.03 Å. That joins two of one kind of part, and not parts of different kinds.", "No moments survive from a start with parallel spins.", "The band gap is direct, at the zone-boundary point k = (0, 0, 0.5). Here k is in the reciprocal axes of the conventional cell."]}, "run_times": {"relaxation_and_ground_state": ["The learned potential PET-MAD, first guess at the structure, which DFT may not use (8 atoms): 17 s on 4 vCPUs (AMD EPYC).", "r²SCAN+rVV10 single point, 2 runs (8 atoms, 80 k-points, spin-polarised): 13 to 15 s each on 4 vCPUs (Intel Xeon).", "r²SCAN+rVV10 relaxation, 4 runs (8 atoms): from 4 s (80 k-points, 2 steps) to 10 s (360 k-points, 2 steps) on 16 vCPUs (AMD EPYC), summing to 32 s.", "r²SCAN+rVV10 relaxation (8 atoms, 50 k-points, 8 steps): 11 s on 4 vCPUs (AMD EPYC).", "r²SCAN+rVV10 single point with band energies (8 atoms, 80 k-points, bands at 296 k-points): 7 s on 16 vCPUs (AMD EPYC).", "r²SCAN+rVV10 single point with band energies, 2 runs (8 atoms, 80 k-points): 7 s (bands at 34 k-points) and 9 s (bands at 42 k-points) on 4 vCPUs.", "Together these used 15 vCPU-minutes."]}}